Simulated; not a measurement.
{"material": "amorphous Al₅₁La₄₉ oxide", "family": "amorphous high-κ oxides", "design": {"base": "La", "second": "Al", "second_percent": 51, "third": null, "third_percent": 0, "fourth": null, "fourth_percent": 0, "nitrogen": 0}, "nominal_atomic_percent": {"Al": 20.4, "La": 19.6, "O": 60.0}, "method": "One cell of this glass, which learned potentials quenched from the melt and DFT then relaxed. One cell's values scatter about the glass's. Springs kept the hot anions from pairing. So fast a quench leaves more disorder than a real glass has, and the composition may really crystallise or unmix. VASP then calculated the cells in r²SCAN+rVV10 at one k-point, without spin. A cell counts as relaxed if no force is over 0.15 eV/Å. A learned potential proposes how the ions follow a strain or a field, and directions in which it slides are pinned. That can leave one cell's modulus a fifth too high. The moduli are Voigt's averages, an upper bound. Neighbours are counted within 1.32 times the cation's usual distance to its three nearest anions, and their means are over the cations. The mean bond length averages each kind of bond's median. The formation energy is from the elements' crystals and molecules, whose runs had their own cutoff and k-meshes, with no correction. The electrons' responses are plain r²SCAN's. The spectrum is of independent electrons on a finer mesh, with the empty bands raised by HSE06's shift. Tauc's line is fitted where α is 30,000 to 200,000 per cm, and no gap is given where it ends well below the cells' lowest transitions. The index is at 633 nm, from ε∞ in a finite field, with that spectrum's dispersion.", "check_against_measurements": {"summary": "Against measurements on dense films and bulk glasses of oxides and oxynitrides, this method's mean error, and its root-mean-square error in a change, were: density 1% low and 5% (45 cases); Young's modulus 18% low and 21% (29 cases); index 1% high and 3% (34 cases); dielectric constant κ 3% low and 37% (76 cases); Tauc gap 13% low and 23% (31 cases, and 1 with no value). Over amorphous materials of all sorts, they were 1% high and 2% for 50 bond lengths, and 1% high and 13% for 53 coordination numbers. No formation energy or thermal conductivity was compared.", "properties": {"density": {"bar": "met", "least_change_taken_as_resolved": "12%"}, "Young's modulus": {"bar": "missed, with an error in a change of 21% (23% among films), against a bar of 11% and 64% for predicting no change", "least_change_taken_as_resolved": "26%"}, "refractive index": {"bar": "missed, with an error in a change of 4.1% among films, against a bar of 3.5% and 19% for predicting no change", "least_change_taken_as_resolved": "7%"}, "dielectric constant κ": {"bar": "missed, with an error in a change of 37% (45% among films), against a bar of 15% and 90% for predicting no change", "least_change_taken_as_resolved": "57%"}, "Tauc gap": {"bar": "missed, with an error in a change of 23%, against a bar of 9% and 39% for predicting no change", "least_change_taken_as_resolved": "26%"}, "mean bond length": {"bar": "missed, with an error in a change of 2.7% among films, against a bar of 2% and 22% for predicting no change", "least_change_taken_as_resolved": "4%"}, "mean coordination number": {"bar": "missed, with an error in a change of 13% (15% among films), against a bar of 10% and 69% for predicting no change", "least_change_taken_as_resolved": "17%"}}}, "known_limit": "In the comparison with measurements, five of nine films with much La or Zr had a calculated κ of 1.6 to 1.8 times the measured one, though two of LaLuO₃ had a third too little. So a rise in κ that comes from adding either may not be real.", "atoms_in_the_cell": {"Al": 20, "La": 20, "O": 60}, "density_g_per_cm3": 5.031, "youngs_modulus_gpa": 94.479, "mean_coordination": 5.625, "mean_bond_length_angstrom": 2.209, "formation_energy_ev_per_atom": -3.477, "bulk_modulus_gpa": 92.063, "shear_modulus_gpa": 35.546, "failures": [], "structure_from_the_learned_potential": {"cubic_cell_side_angstrom": 11.223, "positions_angstrom": {"Al": [[1.275, 3.632, 6.284], [5.836, 9.738, 10.57], [1.95, 3.93, 9.274], [4.367, 6.092, 10.004], [8.156, 8.734, 8.632], [1.986, 10.002, 1.276], [5.812, 7.859, 5.247], [1.664, 5.478, 3.749], [9.947, 7.129, 2.889], [4.664, 10.568, 6.416], [1.503, 7.337, 1.606], [5.737, 1.788, 7.081], [10.221, 4.297, 7.979], [8.367, 1.954, 8.651], [8.539, 11.114, 10.656], [3.958, 3.286, 5.334], [7.445, 5.521, 3.715], [2.835, 1.544, 7.783], [1.097, 6.292, 9.709], [5.212, 8.423, 7.923]], "La": [[7.297, 6.083, 0.05], [0.307, 1.03, 10.663], [6.964, 5.198, 7.353], [7.957, 10.615, 5.633], [9.637, 3.379, 4.738], [5.14, 0.332, 3.369], [3.081, 6.523, 6.552], [7.779, 9.302, 2.133], [1.783, 2.021, 3.262], [2.531, 9.392, 9.318], [4.987, 1.633, 10.343], [10.398, 8.476, 10.792], [4.546, 7.916, 2.152], [7.883, 2.462, 1.709], [2.105, 9.269, 4.55], [11.106, 0.299, 6.661], [10.355, 7.462, 6.033], [10.443, 11.098, 2.977], [11.035, 4.415, 1.006], [4.389, 4.468, 2.216]], "O": [[6.057, 0.671, 5.779], [11.055, 2.966, 7.052], [7.507, 3.72, 3.713], [9.042, 1.508, 10.249], [3.713, 9.282, 7.297], [5.536, 2.596, 1.112], [6.244, 8.514, 0.528], [9.167, 7.451, 1.329], [2.689, 5.485, 9.797], [8.689, 3.653, 8.494], [4.128, 2.448, 3.796], [9.609, 8.646, 3.813], [4.108, 7.757, 4.737], [8.66, 8.763, 6.974], [3.285, 4.816, 4.821], [2.683, 8.384, 0.626], [1.987, 4.599, 7.51], [0.104, 4.896, 9.241], [0.463, 9.36, 6.243], [1.953, 4.125, 2.34], [2.556, 2.354, 6.171], [4.716, 5.944, 0.471], [8.843, 0.787, 7.451], [0.845, 8.966, 2.271], [9.19, 5.809, 3.759], [4.329, 10.625, 10.422], [2.745, 6.548, 2.642], [5.305, 3.366, 6.453], [4.25, 7.69, 9.283], [0.944, 0.222, 4.47], [4.377, 0.721, 7.626], [9.087, 9.963, 9.482], [1.558, 0.54, 8.417], [6.859, 11.125, 11.088], [9.626, 0.988, 4.88], [0.654, 6.603, 0.156], [0.276, 6.299, 2.641], [8.548, 7.279, 9.537], [10.339, 2.48, 2.457], [1.244, 0.5, 1.56], [6.297, 8.982, 3.813], [6.454, 9.178, 8.985], [0.839, 7.729, 8.827], [3.733, 10.862, 5.003], [7.597, 0.254, 3.007], [6.398, 6.003, 2.405], [0.986, 10.095, 10.873], [6.88, 6.39, 5.124], [5.41, 6.947, 6.995], [5.834, 5.316, 9.35], [6.587, 1.96, 8.595], [5.988, 9.322, 6.405], [3.225, 2.692, 9.039], [0.732, 4.028, 4.668], [9.583, 5.315, 6.7], [8.686, 4.336, 0.697], [3.459, 10.255, 2.338], [1.192, 3.098, 10.704], [1.325, 6.771, 5.093], [9.542, 10.621, 0.785]]}}, "structure_relaxed_by_dft": {"cubic_cell_side_angstrom": 11.218, "positions_angstrom": {"Al": [[1.287, 3.643, 6.285], [5.825, 9.72, 10.551], [1.955, 3.917, 9.28], [4.347, 6.102, 10.007], [8.141, 8.733, 8.612], [1.997, 9.989, 1.263], [5.811, 7.862, 5.244], [1.669, 5.468, 3.762], [9.952, 7.122, 2.868], [4.666, 10.585, 6.391], [1.507, 7.325, 1.607], [5.74, 1.784, 7.099], [10.215, 4.301, 7.981], [8.36, 1.952, 8.65], [8.527, 11.105, 10.651], [3.973, 3.29, 5.353], [7.463, 5.528, 3.722], [2.834, 1.543, 7.793], [1.098, 6.276, 9.717], [5.183, 8.426, 7.902]], "La": [[7.283, 6.087, 0.053], [0.296, 1.033, 10.661], [6.964, 5.217, 7.351], [7.947, 10.613, 5.599], [9.632, 3.371, 4.766], [5.163, 0.353, 3.341], [3.067, 6.538, 6.562], [7.771, 9.281, 2.129], [1.836, 1.998, 3.281], [2.498, 9.396, 9.274], [4.983, 1.596, 10.354], [10.39, 8.46, 10.759], [4.533, 7.916, 2.154], [7.893, 2.45, 1.733], [2.118, 9.278, 4.558], [11.093, 0.307, 6.656], [10.325, 7.457, 5.992], [10.457, 11.089, 2.973], [11.017, 4.411, 1.026], [4.39, 4.467, 2.228]], "O": [[6.051, 0.674, 5.783], [11.064, 2.973, 7.061], [7.517, 3.729, 3.747], [9.033, 1.506, 10.251], [3.692, 9.294, 7.252], [5.51, 2.56, 1.156], [6.231, 8.503, 0.521], [9.171, 7.434, 1.308], [2.683, 5.466, 9.823], [8.674, 3.648, 8.459], [4.164, 2.463, 3.814], [9.607, 8.646, 3.788], [4.109, 7.761, 4.714], [8.645, 8.765, 6.951], [3.269, 4.808, 4.838], [2.68, 8.364, 0.623], [1.997, 4.604, 7.523], [0.099, 4.89, 9.246], [0.462, 9.359, 6.237], [1.961, 4.111, 2.363], [2.569, 2.366, 6.184], [4.718, 5.946, 0.476], [8.834, 0.798, 7.433], [0.867, 8.96, 2.286], [9.209, 5.813, 3.76], [4.309, 10.589, 10.399], [2.744, 6.538, 2.651], [5.324, 3.367, 6.47], [4.192, 7.676, 9.233], [0.946, 0.248, 4.488], [4.371, 0.718, 7.621], [9.069, 9.959, 9.469], [1.539, 0.548, 8.422], [6.844, 11.102, 11.08], [9.622, 0.996, 4.87], [0.649, 6.599, 0.165], [0.288, 6.297, 2.642], [8.538, 7.275, 9.514], [10.32, 2.458, 2.429], [1.268, 0.496, 1.564], [6.292, 8.999, 3.815], [6.433, 9.149, 8.972], [0.835, 7.72, 8.838], [3.733, 10.887, 4.974], [7.617, 0.248, 2.999], [6.407, 6.017, 2.417], [0.991, 10.089, 10.875], [6.907, 6.414, 5.127], [5.394, 6.954, 6.968], [5.829, 5.365, 9.342], [6.584, 1.936, 8.616], [5.973, 9.328, 6.4], [3.235, 2.689, 9.048], [0.725, 4.031, 4.669], [9.588, 5.317, 6.69], [8.677, 4.329, 0.716], [3.481, 10.26, 2.312], [1.177, 3.084, 10.7], [1.31, 6.757, 5.101], [9.53, 10.593, 0.78]]}}, "run_times": ["melt and quench on the learned potential PET-MAD-S 1.6 (with VASP's single points, to correct its pressure), 6 runs (100 atoms): 3,639 to 7,904 s each on 4 vCPUs (AMD EPYC, Intel Xeon).", "r²SCAN+rVV10 relaxation in VASP, 6 runs (100 atoms): 363 to 1,317 s each on 16 vCPUs (AMD EPYC, Intel Xeon).", "r²SCAN response to a field in VASP, 4 runs (100 atoms): 1,660 to 3,812 s each on 16 vCPUs (AMD EPYC).", "r²SCAN+rVV10 force constants in VASP, 4 runs (100 atoms): 551 to 1,813 s each on 16 vCPUs (AMD EPYC, Intel Xeon).", "r²SCAN+rVV10 elastic constants in VASP, 6 runs (100 atoms): 739 to 1,807 s each on 16 vCPUs (AMD EPYC).", "HSE06 levels in VASP, 4 runs (100 atoms): 163 to 374 s each on 16 vCPUs (AMD EPYC).", "r²SCAN optical spectrum in VASP, 4 runs (100 atoms): 434 to 1,576 s each on 16 vCPUs (AMD EPYC).", "r²SCAN response to a field in VASP (again, by damped steps, as the Born charges had missed their sum rule) (100 atoms): 3,593 s on 16 vCPUs (AMD EPYC)."]}